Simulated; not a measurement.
{"title": "On bare bixbyite Y₂O₃(111), one Y atom takes 3 Cl and then 1 CO", "sort": "ligand addition", "process": "A model of a step in thermal atomic layer etching. Materials and reagents are varied systematically, so this pair needn't be a known or workable etch.", "surface": "bare bixbyite Y₂O₃(111). The reacting atom is one of the top Y atoms, chosen for its low coordination. It starts with 5 O as neighbours.", "notation": "Each energy is that of its equation's right side less the left, so it's negative where energy is released. What isn't in square brackets is a gas.", "series": [{"series": "On oxides, a metal atom takes 3 Cl and then 1 CO", "what_changes": "the surface", "here": "bare bixbyite Y₂O₃(111)"}, {"series": "On the (111) face of a bixbyite oxide, a metal atom takes 3 Cl and then 1 CO", "what_changes": "the compound", "here": "Y₂O₃"}, {"series": "On bare bixbyite Y₂O₃(111), one Y atom takes 3 Cl and then 1 of a neutral base", "what_changes": "the ligand", "here": "CO"}, {"series": "On bare bixbyite Y₂O₃(111), one Y atom takes 3 Cl and then one CO after another", "what_changes": "their number", "here": 1}], "method": {"slab": "The slab was cut from the bulk crystal, with 3 trilayers, of which the lowest is held. Its back is bare and relaxed. For this record DFT relaxed all but the 40 held atoms of the slab's 120 (Y₄₈O₇₂), in a periodic cell of 14.97 by 14.97 Å at 120° (1.94 nm²) that is 27.5 Å high.", "dft": "Plane-wave PAW DFT in our DFT code, with a cutoff of 570 eV (around which the plane waves fade out), the Γ point alone, Gaussian smearing of 0.02 eV and a dipole correction. Each gas is one molecule in a box, at the same cutoff. Structures were converged on r²SCAN+rVV10's own forces, to 0.03 eV/Å unless a doubt says otherwise, by our optimiser, in which a learned potential only chooses the next point. Each energy is then a single point with a search for lower electronic states, magnetic ones included. The values in HSE06-D3(BJ), rev-vdW-DF2, RPBE and ωB97M-V are such single points on r²SCAN+rVV10's structures, and not those methods' own minima or saddles. RPBE has no dispersion term, so can put a state that dispersion binds, as it does a large adsorbed molecule, far too high.", "search": "Each changed surface was searched with the potential PET-MAD-S 1.6, learned from r²SCAN without spin, with D3(BJ) added, in 480 to 720 relaxations from random starts, short hot dynamics, ligands placed anew, hops of anions and hops of protons. Only forms in which every ligand is whole and bonded to the reacting atom, and no other metal atom has moved by over 1.6 Å, were counted. Those counts include a deeper search, from new starts and with more moves of anions, for the surface with 3 Cl on its Y atom and 3 H on its O atoms, the surface with 3 Cl and 1 CO on its Y atom and 3 H on its O atoms and the surface without its Y atom and with 3 H in its place. Some of its starts had the Cl and OH where other ligands' searches had put them. The vacancy was also searched without the limit on moves, which gained 0.1 eV at most. Molecules' shapes and spins were searched with the learned potential OrbMol-v2. DFT relaxed the lowest one or few of each, and its own lowest is given. A lower form may exist.", "crystal": "The bulk crystal is Y₂O₃ in the space group Ia-3, relaxed in r²SCAN+rVV10, with a 3×3×3 mesh of k-points."}, "known_errors": ["This sort of step hasn't been checked against measurements on surfaces.", "A search with twice the effort and another seed led DFT to a form of one of the changed surfaces over 0.1 eV lower in 11 of 46 repeated cases (by up to 1.33 eV). Those repeats were made without any deeper search. On halides, slabs with 1.5 to 2.1 times the atoms changed 12 cases' energies by 0.076 eV on average (2.1% of their mean size), and by at most 0.22. VASP, on the same structures and where it found the same total moments, changed 26 cases' energies by 0.035 eV on average (1.3% of their mean size), and by at most 0.18. A finer k-mesh changed 24 cases' energies by 0.007 eV on average (0.2% of their mean size), and by at most 0.08.", "With two or more ligands on the atom, one search alone can miss a far lower form. ", "Molecules and crystals passed our check of the changes between like cases, against measured or tabulated enthalpies, which include the vibrations that these energies lack. r²SCAN+rVV10's mean errors, with their shares of the enthalpies' mean size, were 0.17 eV (5%) for 19 sublimations of halides, 0.10 eV (9%) for 13 gaseous dimers and adducts, 0.31 eV (33%) for 9 gas reactions that each exchange two to four F for Cl (half of it from InF₃ alone) and 0.33 eV (35%) for 4 reactions that form gaseous acetylacetonates. In the first two groups its values mostly lie above the enthalpies. On r²SCAN+rVV10's structures the four shares were 4, 8, 50 and 52% in HSE06-D3(BJ); 11, 10, 39 and 46% in rev-vdW-DF2; 43, 42, 41 and 53% in RPBE; 4, 5, 35 and 24% in ωB97M-V.", "Energies are electronic ones, extrapolated to no smearing, with no zero-point, thermal or entropy terms and no spin–orbit coupling. They hold for this slab and coverage, and the slab's size wasn't varied for this case.", "These are differences between minima. No barrier was calculated, nor any decomposition of the ligands, and each gas is the one written molecule, though some would condense or form larger ones."], "values": [{"quantity": "energy to take up the last ligand", "definition": "[the surface with 3 Cl on its Y atom and 3 H on its O atoms] + CO → [the surface with 3 Cl and 1 CO on its Y atom and 3 H on its O atoms]", "eV": {"r²SCAN+rVV10": 0.27, "HSE06-D3(BJ)": 0.32, "rev-vdW-DF2": 0.2, "RPBE": 0.23, "ωB97M-V": 0.21}, "agreement": "The 4 methods with dispersion agree on the sign, and span 0.12 eV, or 44% of r²SCAN+rVV10's value. RPBE, without dispersion, has the same sign as r²SCAN+rVV10."}, {"quantity": "energy for the atom to leave with its ligands", "definition": "[the surface with 3 Cl and 1 CO on its Y atom and 3 H on its O atoms] → [the surface without its Y atom and with 3 H in its place] + YCl₃(CO)", "eV": {"r²SCAN+rVV10": 6.91, "HSE06-D3(BJ)": 7.01, "rev-vdW-DF2": 6.24, "RPBE": 4.23, "ωB97M-V": 7.31}, "agreement": "The 4 methods with dispersion agree on the sign, and span 1.07 eV, or 15% of r²SCAN+rVV10's value. RPBE, without dispersion, has the same sign as r²SCAN+rVV10."}, {"quantity": "energy of the whole removal from this site", "definition": "[the starting surface] + 3 HCl + CO → [the surface without its Y atom and with 3 H in its place] + YCl₃(CO)", "eV": {"r²SCAN+rVV10": -0.85, "HSE06-D3(BJ)": -0.79, "rev-vdW-DF2": -0.71, "RPBE": -1.13, "ωB97M-V": -0.64}, "agreement": "The 4 methods with dispersion agree on the sign, and span 0.21 eV, or 25% of r²SCAN+rVV10's value. RPBE, without dispersion, has the same sign as r²SCAN+rVV10."}, {"quantity": "energy of the whole removal from the bulk crystal", "definition": "[one Y atom's share of the bulk crystal] + 3 HCl + CO → YCl₃(CO) + 1.5 H₂O", "eV": {"r²SCAN+rVV10": 0.56, "HSE06-D3(BJ)": 0.61, "rev-vdW-DF2": 0.53, "RPBE": -0.25, "ωB97M-V": 0.74}, "agreement": "The 4 methods with dispersion agree on the sign, and span 0.21 eV, or 37% of r²SCAN+rVV10's value. RPBE, without dispersion, has the opposite sign to r²SCAN+rVV10."}], "notes": ["In the search for the surface with 3 Cl on its Y atom and 3 H on its O atoms, the learned potential met a form 0.67 eV below its own lowest, in which a ligand was no longer bonded to the reacting atom, and which DFT didn't calculate. That form was passed over, so the state may be metastable.", "With 3 Cl, 3 of the surface's own O have changed site. That state's energy includes this, on which the methods can differ much.", "In the search for the surface with 3 Cl and 1 CO on its Y atom and 3 H on its O atoms, the learned potential met a form 1.13 eV below its own lowest, in which a ligand was no longer bonded to the reacting atom, and which DFT didn't calculate (DFT met a form 0.24 eV lower in which a ligand was no longer bonded to the reacting atom). That form was passed over, so the state may be metastable.", "With 3 Cl and 1 CO, 1 Cl lies under the surface, and no way there was calculated. So that state's energy isn't that of binding on top.", "With 3 Cl and 1 CO, 2 of the surface's own O have changed site. That state's energy includes this, on which the methods can differ much.", "In r²SCAN+rVV10 the last CO's uptake costs energy. Only forms that hold it on this Y atom were counted, so that state may be a forced one, whose energy includes the cost of opening the site, or a lower form was missed."], "states": {"about": "All of these are r²SCAN+rVV10's, unless a key names another method. An atom's number is its place in the cell, and a bonded neighbour is any atom within about 1.3 times the sum of the covalent radii. A slab's gap and edges are those of the whole thin slab at its k-points, surface states and underside included, so they aren't the material's own. Where a molecule has no bound empty level, its LUMO is a state of its box. The dipole is the whole cell's, and is positive where its positive end is on top. Numbers differ from state to state. Positions are those of the reacting atom, its ligands and their bonded neighbours, or of the atoms around a vacancy, with the vacuum along +z.", "each": [{"state": "the starting surface", "formula": "Y₄₈O₇₂", "bonded_neighbours_Å": {"Y106": "O115 2.18, O80 2.20, O111 2.24, O109 2.24, O88 2.40"}, "bonds_that_tie_it_to_the_surface_Å": {"Y106": [2.18, 2.2, 2.24, 2.24, 2.4]}, "bader_charges_e": {"Y106": 2.19}, "gap_eV": {"r²SCAN+rVV10": 3.51, "HSE06-D3(BJ)": 4.38}, "band_edges_from_the_vacuum_eV": {"r²SCAN+rVV10": {"highest_filled": -5.7, "lowest_empty": -2.19}, "HSE06-D3(BJ)": {"highest_filled": -6.37, "lowest_empty": -1.99}}, "dipole_e_Å": 0.0, "positions_Å": "O80 9.28 3.36 11.06; O88 9.46 0.75 12.39; Y106 9.36 3.00 13.22; O109 7.29 2.23 13.59; O111 9.39 5.20 13.59; O115 11.37 2.33 13.72"}, {"state": "the surface with 3 Cl on its Y atom and 3 H on its O atoms", "formula": "Y₄₈H₃O₇₂Cl₃", "other_starts_relaxed_by_dft_lie_higher_by_eV": [0.62, 0.99, 1.55, 1.57, 1.78, 1.83], "bonded_neighbours_Å": {"Y106": "O109 2.10, O111 2.15, O88 2.21, Cl125 2.77, Cl121 2.79, Cl126 2.86", "H122": "O80 0.96", "H123": "O115 0.96", "H124": "O120 0.96"}, "bonds_that_tie_it_to_the_surface_Å": {"Y106": [2.1, 2.15, 2.21]}, "ligands'_bonds_to_metal_atoms_Å": ["Cl: Cl121–Y98 2.84, Cl121–Y103 2.80, Cl121–Y106 2.79", "Cl: Cl125–Y99 2.79, Cl125–Y106 2.77, Cl125–Y107 2.94", "Cl: Cl126–Y101 2.78, Cl126–Y104 2.82, Cl126–Y106 2.86"], "rise_from_its_starting_place_Å": -0.03, "bader_charges_e": {"Y106": 2.16, "Cl121": -0.8, "Cl125": -0.8, "Cl126": -0.8, "sum over the ligands": -2.4}, "gap_eV": {"r²SCAN+rVV10": 3.58, "HSE06-D3(BJ)": 4.45}, "dipole_e_Å": 0.04}, {"state": "the surface with 3 Cl and 1 CO on its Y atom and 3 H on its O atoms", "formula": "Y₄₈CH₃O₇₃Cl₃", "bonded_neighbours_Å": {"Y106": "O115 2.14, O111 2.19, O88 2.25, Cl124 2.69, Cl122 2.92, Cl123 2.93, C127 2.70", "H121": "O109 0.96", "H125": "O80 0.96", "H126": "O119 0.96"}, "bonds_that_tie_it_to_the_surface_Å": {"Y106": [2.14, 2.19, 2.25]}, "ligands'_bonds_to_metal_atoms_Å": ["Cl: Cl122–Y101 2.99, Cl122–Y104 2.81, Cl122–Y106 2.92", "Cl: Cl123–Y99 2.87, Cl123–Y103 2.96, Cl123–Y106 2.93", "Cl: Cl124–Y53 2.73, Cl124–Y60 2.74, Cl124–Y68 3.13, Cl124–Y106 2.69", "CO: C127–Y106 2.70"], "rise_from_its_starting_place_Å": 0.77, "bader_charges_e": {"Y106": 2.17, "Cl122": -0.81, "Cl123": -0.8, "Cl124": -0.81, "C127": 1.16, "sum over the ligands": -2.43}, "gap_eV": {"r²SCAN+rVV10": 3.24, "HSE06-D3(BJ)": 4.42}, "band_edges_from_the_vacuum_eV": {"r²SCAN+rVV10": {"highest_filled": -5.76, "lowest_empty": -2.53}, "HSE06-D3(BJ)": {"highest_filled": -6.44, "lowest_empty": -2.02}}, "dipole_e_Å": -0.1, "positions_Å": "Y53 11.16 4.28 9.75; Y60 7.34 4.38 9.90; Y68 9.10 1.09 10.25; O80 11.22 8.77 14.34; O88 9.51 0.84 12.38; Y99 7.39 -0.11 13.10; Y101 11.41 6.69 13.12; Y103 11.57 0.05 13.26; Y104 7.51 6.63 13.20; Y106 9.36 2.41 14.00; O109 16.77 5.21 14.36; O111 7.22 2.07 13.70; O115 11.48 2.18 13.97; O119 14.91 2.03 14.26; H121 16.69 5.32 15.31; Cl122 9.38 5.23 14.76; Cl123 9.35 -0.27 15.18; Cl124 9.31 3.84 11.72; H125 11.32 8.80 15.30; H126 14.69 1.96 15.19; C127 9.38 2.50 16.69; O128 9.45 2.49 17.81"}, {"state": "CO", "formula": "CO", "bader_charges_e": {"C1": 1.21}}, {"state": "the surface without its Y atom and with 3 H in its place", "formula": "Y₄₇H₃O₇₂", "other_starts_relaxed_by_dft_lie_higher_by_eV": [0.07, 0.17], "bonded_neighbours_Å": {"H120": "O108 0.97", "H121": "O110 0.96", "H122": "O114 0.96", "O80": "Y60 2.18, Y53 2.19, Y68 2.25", "O108": "H120 0.97, Y106 2.28, Y99 2.29", "O88": "Y99 2.20, Y68 2.22, Y103 2.22", "O114": "H122 0.96, Y103 2.25, Y98 2.29", "O110": "H121 0.96, Y104 2.28, Y101 2.30"}, "gap_eV": {"r²SCAN+rVV10": 3.47, "HSE06-D3(BJ)": 4.33}, "dipole_e_Å": 0.17, "positions_Å": "O80 9.27 3.40 10.96; O88 9.50 0.53 12.39; O108 7.21 2.18 13.59; O110 9.44 5.61 14.13; O114 11.70 2.14 14.16; H120 8.04 2.54 13.25; H121 9.41 4.77 14.59; H122 11.26 2.61 14.87"}, {"state": "YCl₃(CO)", "formula": "YCOCl₃", "bonded_neighbours_Å": {"Y1": "Cl4 2.45, Cl3 2.45, Cl2 2.45, C5 2.59"}, "bader_charges_e": {"Y1": 2.13, "Cl2": -0.71, "Cl3": -0.71, "Cl4": -0.71, "C5": 1.15}, "homo_lumo_gap_eV": {"r²SCAN+rVV10": 4.12, "HSE06-D3(BJ)": 5.2}, "positions_Å": "Y1 7.63 7.75 8.55; Cl2 6.89 6.52 6.56; Cl3 6.13 9.37 9.62; Cl4 9.89 7.40 9.43; C5 8.53 9.63 7.02; O6 8.92 10.45 6.36"}, {"state": "HCl", "formula": "HCl", "bonded_neighbours_Å": {"H1": "Cl2 1.28"}, "bader_charges_e": {"H1": 0.29, "Cl2": -0.29}}, {"state": "H₂O", "formula": "H₂O", "bonded_neighbours_Å": {"H1": "O2 0.96"}, "bader_charges_e": {"H1": 0.57, "O2": -1.14}}]}, "run_times": ["r²SCAN+rVV10 relaxation in our DFT code, with the learned potential PET-MAD choosing the steps, 16 runs (120 to 128 atoms): 64 to 380 s each on 16 vCPUs (AMD EPYC, Intel Xeon).", "r²SCAN+rVV10 single point in our DFT code, with a search for lower electronic states, 16 runs (120 to 128 atoms): 119 to 521 s each on 16 vCPUs (AMD EPYC, AMD EPYC 9755, Intel Xeon).", "search for low forms with the learned potential PET-MAD and D3(BJ), 23 runs (122 to 150 atoms): 953 to 5,268 s each on 16 vCPUs (AMD EPYC, Intel Xeon).", "search for low forms with the learned potential PET-MAD and D3(BJ) (120 atoms): 2,345 s on 32 vCPUs (AMD EPYC).", "rev-vdW-DF2 single point in our DFT code, with a search for lower electronic states, 5 runs (120 to 128 atoms): 70 to 228 s each on 16 vCPUs (AMD EPYC, Intel Xeon).", "RPBE single point in our DFT code, with a search for lower electronic states, 5 runs (120 to 128 atoms): 56 to 105 s each on 16 vCPUs (AMD EPYC, Intel Xeon).", "HSE06-D3(BJ) single point in our DFT code, with a search for lower electronic states, 3 runs (120 to 122 atoms): 18 to 21 s each on one H200.", "ωB97M-V single point in our DFT code, with a search for lower electronic states, 2 runs (120 to 122 atoms): 44 to 51 s each on one H200.", "HSE06-D3(BJ) single point in our DFT code, with a search for lower electronic states, 2 runs (126 to 128 atoms): 24 to 25 s each on one H100.", "ωB97M-V single point in our DFT code, with a search for lower electronic states, 3 runs (122 to 128 atoms): 58 to 82 s each on one H100.", "search for a molecule's low forms with the learned potential OrbMol-v2, 4 runs (2 to 6 atoms): 7 to 15 s each on 8 vCPUs (AMD EPYC, Intel Xeon).", "r²SCAN+rVV10 relaxation of a molecule in our DFT code, with the learned potential OrbMol-v2 choosing the steps, 4 runs (2 to 6 atoms): 11 to 31 s each on 16 vCPUs (AMD EPYC).", "r²SCAN+rVV10 single point of a molecule in our DFT code, with a search for lower electronic states, 4 runs (2 to 6 atoms): 32 to 171 s each on 8 vCPUs (AMD EPYC, Intel Xeon).", "rev-vdW-DF2 single point of a molecule in our DFT code, with a search for lower electronic states, 4 runs (2 to 6 atoms): 18 to 39 s each on 8 vCPUs (AMD EPYC).", "RPBE single point of a molecule in our DFT code, with a search for lower electronic states, 4 runs (2 to 6 atoms): 9 to 53 s each on 8 vCPUs (AMD EPYC, Intel Xeon).", "HSE06-D3(BJ) single point of a molecule in our DFT code, with a search for lower electronic states, 3 runs (2 to 3 atoms): 17 to 20 s each on 8 vCPUs (AMD EPYC).", "ωB97M-V single point of a molecule in our DFT code, with a search for lower electronic states, 3 runs (2 to 3 atoms): 60 to 92 s each on 8 vCPUs (AMD EPYC).", "HSE06-D3(BJ) single point of a molecule in our DFT code, with a search for lower electronic states (6 atoms): 48 s on 16 vCPUs (Intel Xeon).", "ωB97M-V single point of a molecule in our DFT code, with a search for lower electronic states (6 atoms): 95 s on 16 vCPUs (AMD EPYC).", "r²SCAN+rVV10 single point of the bulk crystal in our DFT code, with a search for lower electronic states (40 atoms): 28 s on 16 vCPUs (AMD EPYC).", "rev-vdW-DF2 single point of the bulk crystal in our DFT code, with a search for lower electronic states (40 atoms): 12 s on 16 vCPUs (AMD EPYC).", "RPBE single point of the bulk crystal in our DFT code, with a search for lower electronic states (40 atoms): 16 s on 16 vCPUs (AMD EPYC).", "HSE06-D3(BJ) single point of the bulk crystal in our DFT code, with a search for lower electronic states (40 atoms): 26 s on one H200.", "ωB97M-V single point of the bulk crystal in our DFT code, with a search for lower electronic states (40 atoms): 66 s on one H200."]}